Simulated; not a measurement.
{"reaction": "[AlMe2(OiPr)]2 → 2 AlMe2(OiPr)", "what": "Splitting the dimer of isopropoxodimethylaluminium (DMAI), in the gas", "ligands": {"Me": "methyl", "OiPr": "isopropoxo"}, "about": "Each species is calculated as one uncharged molecule in vacuum, in its lowest form found, whatever its form in a real solid, liquid or vapour. Molecules are chosen to fill series, and some have never been made.", "series": ["Splitting the dimer of MMe2(OiPr), in the gas", "Splitting the dimer of Al(OiPr)Z2, in the gas", "Splitting the dimer of AlMe2Z, in the gas"], "method": {"program": "The DFT code, in Gaussian basis sets, with all electrons and scalar relativity (X2C).", "structures": "Shapes, conformers and spins were searched with the learned potential OrbMol-v2. The lowest few of each spin were then relaxed in PBE0-D3(BJ), which also gave the harmonic vibrations. That used x2c-TZVPPall on C and H, and the energies' basis on other atoms.", "energies": "Single points on those structures, each with a search for lower electronic states, in x2c-TZVPPall (quadruple zeta from K on) with added diffuse functions, and with no counterpoise correction. Open shells are unrestricted, and so is a singlet where that lowers it. Each species has the spin that is lowest in ωB97M-V, which is the main method. ωB97M(2) is a double hybrid.", "CCSD(T)": "On restricted Hartree–Fock orbitals, in x2c-TZVPPall, plus MP2's change on going to x2c-QZVPPall with added diffuse functions. Hf to Hg instead have cc-pwCVTZ-PP and cc-pwCVQZ-PP, with core potentials. The valence is correlated, with any shells just under it, and the rest is frozen. It isn't extrapolated to a complete basis.", "thermal_terms": "An ideal gas at 1 bar, of rigid rotors with PBE0-D3(BJ)'s unscaled harmonic vibrations. The entropy of modes under about 100 cm⁻¹ is damped by Grimme's formula. Only one conformer counts, so entropies and free energies of floppy molecules are rough. All the methods share these terms, and the spin–orbit shift.", "charges_and_bond_orders": "Intrinsic charges and spin populations come from the DFT code's own form of intrinsic atomic orbitals, and bond orders are Wiberg–Mayer indices in similar orbitals.", "spin_orbit_coupling": "Only degenerate radicals' first-order lowering is counted, from their PBE0 orbitals, or for a free atom from the DFT code's built-in PBE atom."}, "check_against_measurements": "This reaction counts as unchecked, as the check had too few cases like it. On 20 measured enthalpies of splitting dimers (halides of Li, Na, K, Al, Ga, In, Sn and Fe, and Al2Me6), ωB97M-V is off by a mean of 5 kJ/mol (3.1%), and passes the marks that were set beforehand.", "check_of_the_search": "Of 139 random reactions that were searched again, with 2.5 times the effort and other random starts, 0 of 263 species and 2 of 32 saddles came out over 4 kJ/mol lower. The largest fall in a barrier was 41 kJ/mol (13%). The reaction enthalpies moved by a mean of 0.1 kJ/mol (0.04%). That leaves out 1 whose repeat hadn't ended.", "products_less_reactants": {"enthalpy_at_298_K_kJ_per_mol": {"ωB97M-V": 254.4, "PBE0-D3(BJ)": 252.7, "r²SCAN-D4": 254.2, "ωB97M(2)": 247.8, "CCSD(T)": 255.3}, "agreement": "The 5 values agree on its sign. They span 7 kJ/mol, or 3% of ωB97M-V's.", "its_parts_kJ_per_mol": {"ωB97M-V electronic energy": 261.5, "spin–orbit shift": 0.0, "PBE0-D3(BJ) zero-point energy": -10.2, "heating to 298 K": 3.1}, "PBE0-D3(BJ)_entropy_at_298_K_J_per_mol_K": 227, "ωB97M-V_Gibbs_energy_at_1_bar_kJ_per_mol": {"298 K": 187, "500 K": 143, "700 K": 101}, "D3(BJ)_dispersion's_part_of_PBE0's_value_kJ_per_mol": 38.0}, "ceilings_on_the_rate": {"method": "A rough ceiling, as no path was searched: the equilibrium constant, times the rate at which the two products would rejoin if every collision of hard spheres 5 Å across did so, and at most kT/h. A barrier to rejoining, a change of spin or the need to line up makes the real rate lower, perhaps by powers of ten. It's the forward rate alone, in the high-pressure limit, so a small molecule at a reactor's pressure can be far slower, and a surface far faster. The rates aren't checked against measurements, and an error of 10 kJ/mol changes one 8-fold at 300 °C. The methods share their entropies, whose error can be tenfold too, and isn't in the spread.", "200 °C": {"log10_of_the_rate_per_s": {"ωB97M-V": -7.0, "PBE0-D3(BJ)": -6.8, "r²SCAN-D4": -7.0, "ωB97M(2)": -6.3, "CCSD(T)": -7.1}, "spread_across_methods_in_powers_of_ten": 0.8, "in_ωB97M-V": {"set_by": "the products' parting", "ΔH_kJ_per_mol": 252, "log10_of_the_prefactor_of_exp(−ΔH/RT)_per_s": 20.8}}, "300 °C": {"log10_of_the_rate_per_s": {"ωB97M-V": -2.2, "PBE0-D3(BJ)": -2.1, "r²SCAN-D4": -2.2, "ωB97M(2)": -1.6, "CCSD(T)": -2.3}, "spread_across_methods_in_powers_of_ten": 0.7, "in_ωB97M-V": {"set_by": "the products' parting", "ΔH_kJ_per_mol": 251, "log10_of_the_prefactor_of_exp(−ΔH/RT)_per_s": 20.6}}, "400 °C": {"log10_of_the_rate_per_s": {"ωB97M-V": 1.1, "PBE0-D3(BJ)": 1.2, "r²SCAN-D4": 1.1, "ωB97M(2)": 1.6, "CCSD(T)": 1.0}, "spread_across_methods_in_powers_of_ten": 0.6, "in_ωB97M-V": {"set_by": "the products' parting", "ΔH_kJ_per_mol": 249, "log10_of_the_prefactor_of_exp(−ΔH/RT)_per_s": 20.4}}}, "species": [{"species": "[AlMe2(OiPr)]2", "name": "isopropoxodimethylaluminium dimer", "formula": "C10H26Al2O2", "spin": "singlet", "starts_relaxed": {"by the learned potential": 64, "by DFT, until clearly higher": 3}, "in_PBE0-D3(BJ)": {"bonds_to_the_centre": [{"ligand": "Me", "count": 4, "distances_Å": {"Al–C": 1.96}, "bond_order": 0.78, "relaxed_force_constant_N_per_m": 224, "ligand's_intrinsic_charge_e": -0.41}, {"ligand": "OiPr", "count": 2, "binds": "bridging", "distances_Å": {"Al–O": [1.854, 1.857]}, "sum_of_those_bonds'_orders": 0.93, "ligand's_intrinsic_charge_e": -0.37}], "angles_degrees": {"C–Al–C": [121], "C–Al–O": [111, 112, 114], "O–Al–O": [81]}, "distance_between_the_centres_Å": 2.814, "bond_order_between_the_centres": 0.04, "centre's_charge_e": {"intrinsic": 1.2, "Bader": 2.42}, "dipole_moment_D": 0.08, "highest_filled_level_eV": -6.9, "orbital_gap_eV": 6.58, "zero_point_energy_kJ_per_mol": 898.6, "entropy_at_298_K_J_per_mol_K": 652, "strongest_harmonic_infrared_bands_[cm⁻¹,km/mol]": [[716, 818], [1004, 278], [1159, 214], [1220, 186], [3101, 118]], "atoms_Å": "Al 0.000 0.000 0.000; C -1.574 0.445 -1.080; H -1.891 -0.409 -1.689; H -2.440 0.726 -0.473; H -1.378 1.270 -1.772; C -0.149 -1.202 1.538; H -0.453 -2.210 1.236; H -0.903 -0.854 2.251; H 0.794 -1.297 2.084; C 1.787 3.612 1.177; C 0.599 2.793 0.721; C -0.444 2.650 1.807; O 1.045 1.499 0.318; H 2.268 3.139 2.035; H 2.526 3.714 0.379; H 1.469 4.615 1.464; H 0.144 3.277 -0.152; H -0.017 2.152 2.681; H -1.300 2.070 1.458; H -0.811 3.631 2.112; Al 2.431 1.127 -0.860; C 4.146 0.797 0.025; H 4.626 1.728 0.339; H 4.858 0.293 -0.638; H 4.036 0.172 0.916; C 2.312 2.307 -2.420; H 2.624 3.332 -2.197; H 2.953 1.963 -3.238; H 1.292 2.359 -2.813; C 2.479 -1.392 -3.006; C 1.753 -1.662 -1.707; C 2.548 -2.546 -0.770; O 1.444 -0.424 -1.070; H 3.444 -0.913 -2.813; H 1.892 -0.738 -3.652; H 2.671 -2.325 -3.537; H 0.797 -2.148 -1.934; H 3.506 -2.080 -0.530; H 2.004 -2.713 0.160; H 2.742 -3.515 -1.235"}}, {"species": "AlMe2(OiPr)", "name": "isopropoxodimethylaluminium (DMAI)", "formula": "C5H13AlO", "spin": "singlet", "starts_relaxed": {"by the learned potential": 32, "by DFT, until clearly higher": 3}, "in_PBE0-D3(BJ)": {"bonds_to_the_centre": [{"ligand": "Me", "count": 2, "distances_Å": {"Al–C": 1.944}, "bond_order": 0.83, "relaxed_force_constant_N_per_m": 237, "ligand's_intrinsic_charge_e": -0.38}, {"ligand": "OiPr", "count": 1, "distances_Å": {"Al–O": 1.697}, "bond_order": 0.82, "relaxed_force_constant_N_per_m": 389, "ligand's_intrinsic_charge_e": -0.49}], "angles_degrees": {"C–Al–C": [125], "C–Al–O": [116, 118]}, "centre's_charge_e": {"intrinsic": 1.26, "Bader": 2.36}, "dipole_moment_D": 0.89, "highest_filled_level_eV": -7.51, "orbital_gap_eV": 7.06, "zero_point_energy_kJ_per_mol": 444.2, "entropy_at_298_K_J_per_mol_K": 440, "strongest_harmonic_infrared_bands_[cm⁻¹,km/mol]": [[720, 120], [765, 130], [1066, 127], [1202, 150], [3127, 124]], "atoms_Å": "Al 0.000 0.000 0.000; C -1.861 -0.371 -0.423; H -2.332 -0.948 0.379; H -1.961 -0.948 -1.344; H -2.444 0.548 -0.528; C 0.615 1.293 1.327; H -0.212 1.831 1.797; H 1.281 2.037 0.880; H 1.185 0.806 2.124; C 3.123 -0.512 -2.158; C 2.566 -0.912 -0.805; C 3.035 -2.294 -0.392; O 1.161 -0.894 -0.857; H 4.215 -0.514 -2.149; H 2.783 0.488 -2.433; H 2.779 -1.211 -2.923; H 2.924 -0.188 -0.057; H 2.632 -2.560 0.587; H 2.689 -3.036 -1.115; H 4.125 -2.339 -0.340"}}], "notes_on_the_results": {"remarks": ["The dimer is bridged by 2 OiPr."]}, "run_times": ["search over shapes, conformers and spins, with the learned potential OrbMol-v2, 2 runs (20 to 40 atoms): 75 to 444 s each on 4 vCPUs (AMD EPYC, Intel Xeon).", "PBE0-D3(BJ) relaxations and vibrations, in the DFT code (40 atoms): 610 s on 16 vCPUs (AMD EPYC).", "single points in four functionals, with PBE0's charges and bond orders, in the DFT code (40 atoms): 238 s on 16 vCPUs (AMD EPYC).", "PBE0-D3(BJ) relaxations and vibrations, in the DFT code (20 atoms): 104 s on 8 vCPUs (AMD EPYC).", "single points in four functionals, with PBE0's charges and bond orders, in the DFT code (20 atoms): 52 s on 8 vCPUs (AMD EPYC).", "CCSD(T) in a triple-zeta basis, and MP2 in a quadruple-zeta one, in the DFT code (40 atoms): 81 s on one H200.", "CCSD(T) in a triple-zeta basis, and MP2 in a quadruple-zeta one, in the DFT code (20 atoms): 136 s on 16 vCPUs (AMD EPYC)."]}